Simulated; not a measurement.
{"formula": "Y5Ga2Bi", "space_group": "I4/mcm", "property": "Bader charges", "method": {"name": "r²SCAN, with Bader's analysis of the density", "program": "our DFT code", "known_error": "In our tests on over 100 crystals, our DFT code's and VASP's mean charges of an element differed by 0.01 e in the median, and by about 0.3 e at most, in perchlorates, where our DFT code's match a calculation with all the electrons."}, "notes": ["Sites are numbered by element in the order of the structure's list, and are given only where an element's atoms differ by 0.05 e or more.", "A Bader charge is not an oxidation state: in a salt it's usually smaller, and in an alloy it also counts how the atoms share the space.", "Our own script averages the atoms' charges, and gives any maximum of the density on a bond between two like atoms of a non-metal or metalloid to those atoms.", "Electrons between the atoms, as in an electride, count as an atom's unless the density has a maximum there.", "The values leave out spin–orbit coupling."], "structure": {"cell": {"a": 8.109, "c": 13.198}, "sites": [["Y", "4c", 0, 0, 0], ["Y", "16l", 0.1531, 0.6531, 0.14], ["Ga", "8h", 0.3509, 0.8509, 0], ["Bi", "4a", 0, 0, 0.25]], "relaxed_in": "r²SCAN", "starting_structure": "a calculated one from the Alexandria database"}, "values": {"mean_charges_e": {"Y": 1.35, "Ga": -2.23, "Bi": -2.05}, "charges_of_unlike_sites_e": {"Y1": 1.48, "Y2": 1.32}, "mean_basin_volumes_Å3": {"Y": 19.9, "Ga": 34.4, "Bi": 45.7}, "electrons_outside_the_atoms_per_formula_unit": 0.27}, "ground_state": {"method": "r²SCAN", "program": "our DFT code", "energy_above_hull_meV_per_atom": 5, "magnetic_order": "none"}, "notes_on_the_results": {"notes": ["The density has maxima away from the nuclei, whose 0.27 electrons per formula unit belong to no atom."]}, "run_times": {"this_property": ["Our DFT code, r²SCAN single point with Bader charges (16 atoms, 200 k-points): 45 s on 4 vCPUs (AMD EPYC)."]}}